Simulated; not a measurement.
{"formula": "ZnIn2SnP4", "space_group": "I-42m", "property": "point defect", "of": {"defect": "O on P's site"}, "method": {"name": "r²SCAN supercell at one k-point, searched from several starting structures in PBEsol, corrected for its size, and set against HSE06's band edges", "program": "VASP 6.6.1, with our DFT code for the band edges and the permittivity, and pydefect 0.10.1 for the correction", "known_error": "Twenty donors' levels were 0.15 eV from measured ones on average, but the seven deeper than 0.1 eV were 0.4 off and the worst 1.4; formation energies were 0.5 eV off for Schottky and Frenkel pairs, nearly all in halides, and a like calculation of neutral oxygen vacancies was 0.8 eV off."}, "notes": ["O₂ is taken as no richer than at 1000 K and 1 bar, and all else is at 0 K.", "Only the nearest neighbours are listed, so longer bonds may be left out."], "caution": "Some of these results are doubtful; see the notes after them.", "values": {"host_band_gap_eV": 1.46, "stable_charges": [1, -1], "transition_levels": [{"charges": "+1/-1", "above_valence_band_eV": 0.99, "below_conduction_band_eV": 0.47}], "formation_energy_with_fermi_level_at_valence_band_top_eV": {"+1": 0.95, "0": 2.13, "-1": 2.93, "-2": 5.01}, "formation_energy_with_fermi_level_in_mid_gap_eV": 1.68, "growth_for_these_energies": {"favours_the_defect": "most", "chemical_potentials_from_elements_at_0_K_eV": {"O": -3.29, "P": -0.48}, "in_equilibrium_with": ["the phases into which the crystal would decompose, in its place", "elemental Sn", "solid ZnSnP₂ from the Materials Project", "solid Zn₃P₂ from the Materials Project", "solid Zn₃(PO₄)₂ from the Materials Project"]}, "capture_of_a_carrier": {"charge_before": -1, "captures": "hole", "zero_phonon_line_eV": 0.8, "relaxation_energy_eV": 0.25, "mean_phonon_energy_meV": 28, "huang_rhys_factor": 8.8, "classical_barrier_to_nonradiative_capture_eV": 0.31, "emission_peak_if_radiative_eV": 0.55, "emission_width_at_300_K_eV": 0.28}}, "structure": {"cell": {"a": 5.775, "c": 11.587}, "sites": [["Zn", "2a", 0, 0, 0], ["In", "4d", 0, 0.5, 0.25], ["Sn", "2b", 0, 0, 0.5], ["P", "8i", 0.2401, 0.2401, 0.1189]], "relaxed_in": "r²SCAN", "starting_structure": "a calculated one, made by putting other elements into a structure from the Materials Project or the Crystallography Open Database and relaxing it with the learned potential PET-OMat"}, "ground_state": {"method": "r²SCAN", "program": "our DFT code", "energy_above_hull_meV_per_atom": 8, "magnetic_order": "none"}, "notes_on_the_results": {"notes": ["Charges from +1 to −3 were calculated, in a supercell of 48 atoms whose images lie 10.8 Å apart. There, at one mean-value k-point, away from Γ, VASP relaxed 20 defect structures with PBEsol, and then, with r²SCAN, the best at each charge that the defect held. A relaxation stops, often at its first step in the second functional, once it is predicted to gain under 4 meV more in the first or 8 meV in the second, and that gain is counted. One that runs out of steps may have up to 50 meV left. The size correction (after Kumagai and Oba) uses a static permittivity of 12.8.", "Aligned by the mean electrostatic potential, HSE06's valence-band top lies 0.26 eV below r²SCAN's, and its conduction-band bottom 0.12 eV above r²SCAN's, whose gap is 1.08 eV with the supercell's settings. These values leave out spin–orbit coupling, which narrows the ground state's gap by 0.03 eV. Unless it is said below, a deep level stays put while those edges move, so its depth changes by that edge's shift.", "The level (+1/−1) takes more than one electron at once (negative U), and there the charge 0 lies 0.19 eV higher.", "At a charge of +1, it has 1 Sn at 2.10 Å and 2 In at 2.24 Å, where P had 1 Zn at 2.40 Å, 1 Sn at 2.53 Å and 2 In at 2.55 Å (of which 1 Zn is now 3.55 Å away), and lies 0.7 Å off the site. At a charge of −1, it has 1 Zn at 2.02 Å and 2 In at 2.15 Å, where P had 1 Zn at 2.40 Å, 1 Sn at 2.53 Å and 2 In at 2.55 Å (of which 1 Sn is now 3.06 Å away), and lies 0.8 Å off the site.", "These energies put the crystal 8 meV per atom above its competing phases of other formulas, which is within the functional's error, so it is taken as level with them, which narrows the chemical potentials' range or fixes them.", "At a charge of −1 the defect can capture a hole from the valence-band top, which frees 0.80 eV. The atoms then move, by 3.6 amu^½ Å in mass-weighted distance, and give 0.25 eV to phonons, so the emission peaks at 0.55 eV. Of that relaxation, 0.04 eV is the correction for the cell's size, mostly for the ions' polarisation beyond it. The motion and its forces are only those within the cell. By the forces that set off that motion, the phonons' mean energy is 28 meV, and so the Huang–Rhys factor is 8.8. That makes the band 0.20 eV wide at half its height in the cold, and 0.28 eV at 300 K. The two states' parabolas cross 0.31 eV up, which is the classical barrier to capture without light. Any error in HSE06's gap passes into these energies. This capture is at the level (0/−1), 0.80 eV above the valence-band top and 0.66 eV below the conduction-band bottom. That isn't among the levels above, since the state at a charge of 0 misses being stable by 0.19 eV where it comes nearest. In that state, with one unpaired electron and 47% of the atoms' spin on one Sn and one O, it has 1 Zn at 2.13 Å, 2 In at 2.26 Å and 1 Sn at 2.45 Å, where P had 1 Zn at 2.40 Å, 1 Sn at 2.53 Å and 2 In at 2.55 Å. Stiff modes rule the phonons' mean energy, so the Huang–Rhys factor is a lower bound. In our tests in GaN, this method's emission peaks were 0.15 to 0.9 eV too low.", "With the Fermi level at the valence-band top, the formation energy is 7.31 eV at a charge of −3. By these runs that charge is never stable, and in a larger cell the defect may not keep it.", "The remaining notes are on the crystal's structure and ground state.", "At its size, the gap in r²SCAN is typically 20 to 40% too narrow, by our tests, and can be under half the real one."]}, "run_times": {"this_property": ["Our DFT code, r²SCAN single point (8 atoms, 75 k-points): 7 s on 4 vCPUs (AMD EPYC).", "Our DFT code, HSE06 single point with band energies (8 atoms, 75 k-points, bands at 3 k-points): 55 s on 16 vCPUs (AMD EPYC).", "Our DFT code, r²SCAN single point with band energies (8 atoms, 5×5×5 k-mesh, bands at 4 k-points): 8 s on 4 vCPUs (AMD EPYC).", "Our DFT code, r²SCAN DFPT Γ-point phonons, permittivity and Born charges with their ground state (8 atoms, 147 k-points, 8×8×8 k-mesh for the density and further k-points of its own for the field's response): 92 s on 16 vCPUs (AMD EPYC).", "pydefect, finite-size charge corrections, 21 runs: 2 to 3 s each on 4 vCPUs (AMD EPYC), summing to 57 s.", "Its runs, timed or not, include those on the perfect crystal, and any on an element, but not those behind its hull of competing phases."]}}